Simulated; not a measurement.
{"formula": "PbAl2O4", "space_group": "Ama2", "property": "Bader charges", "method": {"name": "r²SCAN, with Bader's analysis of the density", "program": "our DFT code", "known_error": "In our tests on over 100 crystals, our DFT code's and VASP's mean charges of an element differed by 0.01 e in the median, and by about 0.3 e at most, in perchlorates, where our DFT code's match a calculation with all the electrons."}, "notes": ["Sites are numbered by element in the order of the structure's list, and are given only where an element's atoms differ by 0.05 e or more.", "A Bader charge is not an oxidation state: in a salt it's usually smaller, and in an alloy it also counts how the atoms share the space.", "Our own script averages the atoms' charges, and gives any maximum of the density on a bond between two like atoms of a non-metal or metalloid to those atoms.", "The values leave out spin–orbit coupling.", "The remaining notes are on the crystal's structure and ground state.", "The gap in r²SCAN is typically 20 to 30% too narrow, by our tests.", "With spin–orbit coupling a gap in r²SCAN is usually too narrow, so it needn't be nearer the real one than the gap without."], "values": {"mean_charges_e": {"Pb": 1.41, "Al": 2.56, "O": -1.63}, "charges_of_unlike_sites_e": {"O1": -1.66, "O2": -1.6, "O3": -1.64}, "mean_basin_volumes_Å3": {"Pb": 24.0, "Al": 3.5, "O": 17.1}}, "structure": {"cell": {"a": 8.467, "b": 9.252, "c": 5.084}, "sites": [["Pb", "4b", 0.25, 0.0299, 0], ["Al", "8c", 0.0542, 0.1718, 0.4687], ["O", "4a", 0, 0, 0.3588], ["O", "4b", 0.25, 0.1856, 0.3501], ["O", "8c", 0.0555, 0.1911, 0.8126]], "relaxed_in": "r²SCAN", "starting_structure": "a measured one from the Crystallography Open Database"}, "ground_state": {"method": "r²SCAN", "program": "our DFT code", "energy_above_hull_meV_per_atom": 6, "magnetic_order": "none"}, "run_times": {"this_property": ["Our DFT code, r²SCAN single point with Bader charges (14 atoms, 240 k-points): 26 s on 4 vCPUs (AMD EPYC)."]}}